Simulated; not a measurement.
{"formula": "BaTbAgS3", "space_group": "C2/m", "property": "lattice thermal conductivity", "of": {"temperature_K": 300}, "method": {"name": "the phonons' Boltzmann equation with three-phonon, four-phonon and isotope scattering, and wave-like tunnelling between branches, on forces from r²SCAN+rVV10", "program": "Our DFT code, phono3py 4.13 and FourPhonon 1.3, with our own scripts for the force constants", "known_error": "In our tests near 300 K, some in PBEsol, crystals that were too anharmonic for this method or had imaginary modes came out at 0.3 to 4 times the measured value."}, "notes": ["The crystal is taken as perfectly ordered, and any mixing of its elements on one kind of site, as in a solid solution, would usually lower the conductivity, and greatly if their masses differ widely.", "Wavevectors q are in the reciprocal axes of the conventional cell.", "Our tests of these vibrations against measurement had no crystal with a partly filled 4f shell in the core.", "The remaining notes are on the crystal's structure and ground state.", "A real form can lie above another if it is made at high pressure or temperature. DFT can also misrank two forms, as r²SCAN puts rutile above anatase, and hcp Co above bcc.", "Tb is calculated as trivalent, with its 4f electrons held in the core, so their moment and levels are left out. Its PAW file is pslibrary's, regenerated with an added f projector that was set by agreement with VASP.", "r²SCAN+rVV10 puts Cu's and Ag's filled d levels too high, so such a compound's gap is typically 0.6 to 1.1 eV too narrow, and can close."], "caution": "Some of these results are doubtful; see the notes after them.", "values": {"conductivity_W_per_m_K": null}, "structure": {"cell": {"a": 17.476, "b": 4.049, "c": 8.521, "beta": 102.96}, "sites": [["Ag", "4i", 0.0196, 0, 0.7099], ["Ba", "4i", 0.3649, 0, 0.929], ["Tb", "4i", 0.3364, 0, 0.4178], ["S", "2a", 0, 0, 0], ["S", "2d", 0, 0.5, 0.5], ["S", "4i", 0.1736, 0, 0.368], ["S", "4i", 0.1768, 0, 0.8058]], "relaxed_in": "r²SCAN+rVV10", "starting_structure": "a calculated one from the Materials Project"}, "ground_state": {"method": "r²SCAN+rVV10", "program": "our DFT code", "energy_above_hull_meV_per_atom": 21, "magnetic_order_without_4f_moments": "none"}, "notes_on_the_results": {"notes": ["The conductivity isn't settled, since at 300 K the calculated widths of its phonons are on average 15.0% of their frequencies, counting none as over 100%, and we trust this perturbation theory only up to 8%. The fitted force constants give no imaginary phonon.", "The solution itself came to 0.63 W/(m K), as a mean over directions. That and the figures below may be far off, and count as no values. In our tests, crystals that were too anharmonic mostly came out at 0.4 to 0.9 times their measured conductivities, but CuI at 4 times. The force constants were fitted to the forces in 118 randomly displaced supercells, with Born charges found by perturbation theory in our DFT code with r²SCAN.", "By direction, the solution came to 0.47 W/(m K) along a, 0.80 along b and 0.61 along c.", "The heat capacity is 1.60 MJ/(m³ K). In displacements as large as classical thermal motion's, the cubic forces are 20% of the harmonic ones. The strongest bonds set that figure, which says little of a loosely held atom. Over all the modes, most of which carry little heat, the phonons' widths are on average 15.0% of their frequencies. Four-phonon collisions make 26% of the scattering of those that carry the heat.", "Half of the heat is carried by phonons below 73 cm⁻¹, and nine tenths below 133, in a spectrum that reaches 302. Half is carried by free paths of over 2.4 nm, in modes that hold 3.6% of the heat capacity. Half is carried by phonons that are faster than 1.5 km/s, and half by those that live longer than 1.8 ps. These medians follow whichever modes still carry the heat, so more scattering can raise them.", "By frequency, in steps of 25 cm⁻¹ from zero, the shares of the heat are 19, 15, 18, 15, 17, 8, 0, 1 and 2%, with 4% above 225. By branch, counted from the lowest at each wavevector, the first 6 carry 9, 10, 3, 12, 2 and 2%, and the other 30 together 62%.", "These are the 8 modes with the largest shares of the heat on this mesh of 714 wavevectors, each with its number of equivalent wavevectors, its frequency, speed and lifetime, and their joint share: branch 4 at q = (0, 0, 1/7), ×2, 24 cm⁻¹, 4.0 km/s, 16 ps, 4.9%; branch 1 at q = (0, 1/17, 0), ×2, 11 cm⁻¹, 2.2 km/s, 48 ps, 3.4%; branch 1 at q = (0, 0, 1/7), ×2, 12 cm⁻¹, 2.1 km/s, 42 ps, 3.2%; branch 2 at q = (0, 1/17, 0), ×2, 13 cm⁻¹, 2.6 km/s, 22 ps, 2.2%; branch 4 at q = (1/3, 0, −1/7), ×2, 31 cm⁻¹, 3.8 km/s, 6.0 ps, 1.6%; branch 1 at q = (1/3, 0, 0), ×2, 12 cm⁻¹, 1.8 km/s, 18 ps, 1.2%; branch 4 at q = (1/3, 1/17, 0), ×4, 34 cm⁻¹, 3.6 km/s, 2.5 ps, 1.1%; branch 4 at q = (0, 1/17, 1/7), ×4, 35 cm⁻¹, 4.0 km/s, 2.1 ps, 1.0%. The modes nearest Γ also stand for the longer waves that the mesh misses, so their shares, and those of the lowest frequencies, depend on the mesh. The four-phonon rates are sampled at random, so the lifetime and share of a mode that is scattered mostly that way can be far off.", "It would be 31% higher without four-phonon scattering, the same with one isotope of each element, and the same by relaxation times. Tunnelling between modes gives 37% of it, or 0.23 W/(m K), which is left out of the shares of the heat above. Our own correction for the longest sound waves, which phono3py's mesh samples poorly, gives 6% of the conductivity. In grains of 100 nm, whose walls scatter every phonon, it is 0.59 W/(m K), or 94% as much. That includes 0.23 W/(m K) of tunnelling, which was calculated again with the walls' scattering added to the modes' widths. Of the heat in those grains, tunnelling aside, half is carried below 78 cm⁻¹ and nine tenths below 135, and the lowest three branches carry 18%. With tunnelling, the conductivity within such a grain is 0.46 W/(m K) along a, 0.75 along b and 0.55 along c. Tunnelling isn't calculated again for the mean values without four-phonon scattering and with one isotope of each element, but is held at 0.23 W/(m K).", "By the fitted force constants, the lowest optical mode at Γ is 19 cm⁻¹, moving the atoms mostly along b, with 76% of its kinetic energy on Ag and 11% on Tb; and the lowest mode of the waves that double the cell, at q = (1/2, 1/2, 1/2), is 6 cm⁻¹, moving the atoms mostly along b, with 94% of its kinetic energy on Ag. Under 40 cm⁻¹ the fit can be off by tens of cm⁻¹, and can hide a weak instability. A mode can be low because its atoms are heavy, so these shares needn't show which atom is held most loosely.", "At 300 K its phonons are strongly damped. Heat then also shifts their frequencies, which is left out, and can change the value by a third or more. The 4f levels of Tb, which scatter phonons and hold heat in a real crystal, are left out.", "In its harmonic spectrum, by frozen waves, a mode at Γ or on the zone's boundary is too soft, beside the calculation's noise, to be sure of its frequency or that it's real.", "The remaining notes are on the crystal's structure and ground state.", "The crystal lies 21 meV per atom above another structure of this formula, one from OQMD in space group Cmcm."]}, "run_times": {"this_property": ["Drawing of randomly displaced supercells: 2 s on 4 vCPUs (AMD EPYC).", "Our DFT code, r²SCAN+rVV10 single point, 122 runs: from 6 s (36 atoms, 2×2×2 k-mesh) to 39 s (60 atoms, 18 k-points) on 16 vCPUs, summing to 29 min.", "Our DFT code, r²SCAN DFPT permittivity and Born charges with their ground state (12 atoms, 96 k-points, 1,024-point k-mesh for the field's response in a reduced basis, 1,600-point k-mesh for the sum of the electric susceptibility): 12 min on 16 vCPUs (AMD EPYC).", "phono3py and FourPhonon, phonon Boltzmann transport with three-phonon scattering and randomly sampled four-phonon processes, after a fit of force constants to given forces (12 atoms, 714 three-phonon q-points): 6.6 min on 16 vCPUs (AMD EPYC).", "Together these used 13 vCPU-hours."]}}